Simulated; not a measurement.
{"material": "amorphous Ti₆₅Pb₁₉Nb₁₆ oxide", "family": "optical oxide films and glasses", "design": {"base": "Ti", "second": "Pb", "second_percent": 19, "third": "Nb", "third_percent": 16, "fourth": null, "fourth_percent": 0}, "nominal_atomic_percent": {"Nb": 5.54, "O": 65.4, "Pb": 6.57, "Ti": 22.49}, "method": "One cell of this glass, which learned potentials quenched from the melt and DFT then relaxed. One cell's values scatter about the glass's. Springs kept the hot anions from pairing. So fast a quench leaves more disorder than a real glass has, and the composition may really crystallise or unmix. VASP then calculated the cells in r²SCAN+rVV10 at one k-point, without spin. A cell counts as relaxed if no force is over 0.15 eV/Å. A learned potential proposes how the ions follow a strain or a field, and directions in which it slides are pinned. That can leave one cell's modulus a fifth too high. The moduli are Voigt's averages, an upper bound. Neighbours are counted within 1.32 times the cation's usual distance to its three nearest anions, and their means are over the cations. The mean bond length averages each kind of bond's median. The formation energy is from the elements' crystals and molecules, whose runs had their own cutoff and k-meshes, with no correction. The electrons' responses are plain r²SCAN's. The spectrum is of independent electrons on a finer mesh, with the empty bands raised by HSE06's shift. Tauc's line is fitted where α is 30,000 to 200,000 per cm, and no gap is given where it ends well below the cells' lowest transitions. The index is at 633 nm, from ε∞ in a finite field, with that spectrum's dispersion.", "check_against_measurements": {"summary": "Against measurements on dense films and bulk glasses of oxides and oxynitrides, this method's mean error, and its root-mean-square error in a change, were: density 1% low and 5% (45 cases); Young's modulus 18% low and 21% (29 cases); index 1% high and 3% (34 cases); dielectric constant κ 3% low and 37% (76 cases); Tauc gap 13% low and 23% (31 cases, and 1 with no value). Over amorphous materials of all sorts, they were 1% high and 2% for 50 bond lengths, and 1% high and 13% for 53 coordination numbers. No formation energy or thermal conductivity was compared.", "properties": {"density": {"bar": "met", "least_change_taken_as_resolved": "12%"}, "Young's modulus": {"bar": "missed, with an error in a change of 21% (23% among films), against a bar of 11% and 64% for predicting no change", "least_change_taken_as_resolved": "26%"}, "refractive index": {"bar": "missed, with an error in a change of 4.1% among films, against a bar of 3.5% and 19% for predicting no change", "least_change_taken_as_resolved": "7%"}, "dielectric constant κ": {"bar": "missed, with an error in a change of 37% (45% among films), against a bar of 15% and 90% for predicting no change", "least_change_taken_as_resolved": "57%"}, "Tauc gap": {"bar": "missed, with an error in a change of 23%, against a bar of 9% and 39% for predicting no change", "least_change_taken_as_resolved": "26%"}, "mean bond length": {"bar": "missed, with an error in a change of 2.7% among films, against a bar of 2% and 22% for predicting no change", "least_change_taken_as_resolved": "4%"}, "mean coordination number": {"bar": "missed, with an error in a change of 13% (15% among films), against a bar of 10% and 69% for predicting no change", "least_change_taken_as_resolved": "17%"}}}, "atoms_in_the_cell": {"Nb": 6, "O": 65, "Pb": 6, "Ti": 22}, "density_g_per_cm3": 5.126, "youngs_modulus_gpa": 99.748, "mean_coordination": 5.853, "mean_bond_length_angstrom": 2.089, "formation_energy_ev_per_atom": -2.983, "static_dielectric_constant": 34.158, "refractive_index": 2.4, "tauc_gap_ev": 3.679, "bulk_modulus_gpa": 82.972, "shear_modulus_gpa": 38.375, "electronic_dielectric_constant": 5.397, "hse06_gap_between_levels_at_gamma_ev": 3.724, "failures": [], "structure_from_the_learned_potential": {"cubic_cell_side_angstrom": 10.815, "positions_angstrom": {"Nb": [[7.902, 5.449, 1.929], [9.773, 7.743, 7.217], [5.849, 1.834, 7.918], [10.789, 1.189, 2.952], [1.155, 0.549, 0.164], [4.313, 6.102, 9.991]], "O": [[7.766, 1.029, 8.139], [4.533, 8.097, 3.008], [2.447, 3.216, 4.98], [8.242, 7.724, 5.995], [0.113, 5.266, 4.514], [5.539, 0.46, 9.354], [9.265, 8.176, 0.354], [2.396, 0.948, 9.229], [0.067, 10.407, 9.807], [6.302, 3.17, 9.912], [5.597, 1.039, 6.327], [0.358, 5.085, 10.137], [1.597, 1.302, 2.125], [9.703, 8.689, 3.048], [2.97, 5.605, 3.817], [5.605, 5.504, 8.69], [9.397, 9.527, 7.671], [1.443, 4.138, 2.001], [7.411, 9.299, 9.564], [3.465, 7.904, 6.341], [10.462, 3.431, 6.719], [5.834, 6.456, 5.925], [3.019, 6.732, 8.902], [1.12, 2.522, 10.624], [8.319, 4.939, 5.819], [4.977, 9.762, 0.501], [1.547, 9.803, 6.825], [10.148, 1.402, 8.216], [5.702, 7.464, 10.319], [8.567, 0.292, 0.018], [8.78, 6.432, 3.547], [6.512, 5.514, 3.506], [3.761, 6.892, 0.989], [1.742, 3.67, 8.311], [9.826, 2.454, 1.506], [9.036, 3.944, 8.787], [2.194, 8.24, 3.96], [6.458, 1.431, 1.025], [0.684, 8.02, 8.36], [6.717, 1.828, 3.545], [6.958, 3.798, 1.522], [7.005, 7.122, 1.544], [10.623, 5.964, 7.353], [10.731, 10.506, 1.477], [3.601, 9.367, 8.757], [0.306, 0.071, 4.486], [9.666, 5.156, 1.453], [0.024, 7.999, 5.416], [5.25, 3.585, 5.101], [3.886, 4.273, 10.516], [7.131, 9.544, 1.554], [5.718, 9.297, 5.245], [0.935, 6.863, 2.348], [4.68, 3.345, 2.414], [8.672, 2.207, 5.623], [7.664, 5.576, 10.589], [8.824, 0.536, 2.846], [8.533, 7.086, 8.621], [2.472, 10.097, 0.398], [6.964, 3.346, 7.485], [8.36, 3.683, 3.4], [3.104, 10.318, 4.845], [4.146, 2.638, 8.205], [3.896, 1.74, 0.182], [0.083, 2.786, 3.985]], "Pb": [[1.305, 1.698, 6.89], [0.636, 7.404, 10.664], [4.022, 5.046, 6.282], [6.047, 8.289, 7.301], [7.52, 0.19, 5.033], [3.948, 1.657, 4.141]], "Ti": [[10.811, 4.533, 8.323], [0.139, 3.912, 0.825], [7.168, 4.497, 9.143], [6.137, 3.675, 3.593], [10.489, 7.106, 3.729], [8.814, 2.523, 7.445], [5.449, 8.17, 1.363], [7.776, 7.566, 10.224], [1.318, 9.511, 5.083], [9.065, 9.594, 1.673], [7.423, 6.288, 5.08], [2.779, 6.992, 2.722], [2.406, 8.421, 7.793], [9.231, 10.797, 9.009], [5.185, 2.874, 0.701], [9.481, 3.8, 4.927], [7.932, 2.059, 2.09], [6.76, 10.601, 10.81], [4.097, 8.802, 4.773], [1.535, 4.279, 3.852], [2.816, 2.836, 9.553], [3.841, 10.655, 10.018]]}}, "structure_relaxed_by_dft": {"cubic_cell_side_angstrom": 10.804, "positions_angstrom": {"Nb": [[7.901, 5.427, 1.933], [9.769, 7.745, 7.187], [5.859, 1.847, 7.903], [10.768, 1.191, 2.963], [1.139, 0.554, 0.164], [4.308, 6.122, 9.997]], "O": [[7.761, 1.062, 8.203], [4.496, 8.104, 2.99], [2.453, 3.173, 4.905], [8.213, 7.722, 5.985], [0.11, 5.264, 4.517], [5.52, 0.477, 9.337], [9.245, 8.168, 0.361], [2.394, 0.951, 9.212], [0.052, 10.387, 9.809], [6.308, 3.195, 9.897], [5.641, 0.997, 6.343], [0.378, 5.098, 10.139], [1.603, 1.301, 2.142], [9.728, 8.677, 3.036], [2.974, 5.614, 3.83], [5.616, 5.536, 8.691], [9.373, 9.507, 7.673], [1.457, 4.125, 1.995], [7.423, 9.328, 9.542], [3.425, 7.9, 6.313], [10.446, 3.445, 6.72], [5.816, 6.42, 5.911], [3.017, 6.739, 8.899], [1.117, 2.52, 10.603], [8.311, 4.944, 5.804], [4.972, 9.787, 0.503], [1.542, 9.817, 6.825], [10.152, 1.368, 8.186], [5.717, 7.48, 10.342], [8.557, 0.288, 0.05], [8.778, 6.419, 3.546], [6.514, 5.464, 3.511], [3.741, 6.861, 0.983], [1.752, 3.686, 8.302], [9.815, 2.443, 1.498], [9.055, 3.925, 8.824], [2.143, 8.236, 3.93], [6.455, 1.442, 0.999], [0.677, 8.017, 8.341], [6.691, 1.787, 3.518], [6.951, 3.782, 1.507], [6.986, 7.104, 1.613], [10.588, 5.966, 7.369], [10.721, 10.502, 1.49], [3.601, 9.369, 8.741], [0.31, 0.093, 4.508], [9.676, 5.145, 1.471], [0.005, 7.993, 5.431], [5.234, 3.518, 5.112], [3.898, 4.273, 10.492], [7.105, 9.528, 1.545], [5.721, 9.257, 5.207], [0.935, 6.822, 2.327], [4.677, 3.352, 2.402], [8.659, 2.198, 5.64], [7.657, 5.584, 10.608], [8.822, 0.533, 2.851], [8.467, 7.068, 8.594], [2.46, 10.098, 0.403], [6.982, 3.369, 7.481], [8.337, 3.654, 3.396], [3.102, 10.306, 4.843], [4.146, 2.646, 8.175], [3.89, 1.746, 0.173], [0.064, 2.796, 3.982]], "Pb": [[1.325, 1.642, 6.887], [0.667, 7.421, 10.66], [4.016, 5.0, 6.292], [6.066, 8.263, 7.295], [7.508, 0.175, 5.032], [3.849, 1.606, 3.93]], "Ti": [[0.01, 4.531, 8.331], [0.142, 3.909, 0.823], [7.172, 4.522, 9.126], [6.131, 3.635, 3.624], [10.495, 7.087, 3.72], [8.831, 2.523, 7.468], [5.491, 8.197, 1.386], [7.774, 7.566, 10.196], [1.314, 9.498, 5.08], [9.056, 9.588, 1.674], [7.412, 6.28, 5.063], [2.78, 6.983, 2.709], [2.401, 8.422, 7.783], [9.198, 10.773, 9.022], [5.178, 2.909, 0.685], [9.473, 3.778, 4.938], [7.918, 2.057, 2.071], [6.728, 10.608, 10.775], [4.088, 8.788, 4.764], [1.543, 4.292, 3.839], [2.828, 2.843, 9.532], [3.829, 10.66, 10.007]]}}, "run_times": ["melt and quench on the learned potential PET-MAD-S 1.6 (with VASP's single points, to correct its pressure), 6 runs (97 to 104 atoms): 4,307 to 8,234 s each on 4 vCPUs (AMD EPYC, Intel Xeon).", "r²SCAN+rVV10 relaxation in VASP, 6 runs (97 to 104 atoms): 902 to 2,795 s each on 16 vCPUs (AMD EPYC, Intel Xeon).", "r²SCAN response to a field in VASP, 4 runs (97 to 104 atoms): 1,294 to 3,896 s each on 16 vCPUs (AMD EPYC, Intel Xeon).", "r²SCAN+rVV10 force constants in VASP, 4 runs (97 to 104 atoms): 753 to 1,498 s each on 16 vCPUs (AMD EPYC, Intel Xeon).", "r²SCAN+rVV10 elastic constants in VASP, 6 runs (97 to 104 atoms): 1,706 to 5,456 s each on 16 vCPUs (AMD EPYC, Intel Xeon).", "HSE06 levels in VASP, 4 runs (97 to 104 atoms): 238 to 662 s each on 16 vCPUs (AMD EPYC, Intel Xeon).", "r²SCAN optical spectrum in VASP, 4 runs (97 to 104 atoms): 665 to 2,178 s each on 16 vCPUs (AMD EPYC, Intel Xeon).", "r²SCAN response to a field in VASP (again, by damped steps, as the Born charges had missed their sum rule), 3 runs (97 to 104 atoms): 3,001 to 5,416 s each on 16 vCPUs (AMD EPYC, Intel Xeon)."]}